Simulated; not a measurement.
{"film": "amorphous In–Ga–Zn oxide (In:Ga:Zn = 3:1:1)", "defect": "one H in an oxygen vacancy", "method": "Plane-wave PAW DFT in VASP 6.6.1, with the potentials In_d, Ga_d_GW, Zn, O and H, at 450 eV, in a periodic amorphous cell of about 72 metal atoms, made self-consistent at the one k-point (¼, ¼, ¼). Each run begins with a rough one in PBEsol, which in a charged cell gives a BRMIX warning, as it starts from neutral atoms. Every run is a single point at a structure that r²SCAN relaxed in our DFT code, in a cell that a learned potential had quenched. A defect's structure is a minimum from a search about one site. It needn't be the lowest there, nor its charge the stable one. The cell has one defect for about 100 O, and a uniform background cancels any charge. Its O are matched to the perfect film's by the least movement, which also names any vacant site, and a distance from the defect is from the nearest of that site and its H. r²SCAN and LAK are meta-GGAs, and HSE06 is a screened hybrid. A shift is a core electron's binding energy, as XPS sees it, less its element's mean in the perfect cell. An initial-state shift has no hole, and is that of the depth of r²SCAN's 1s level, for the metals too. A shift with the hole comes from the cost in total energy of taking an electron from one atom's O 1s, In 3d, Ga 2p or Zn 2p shell and out of the cell, while the valence electrons relax, without spin, and the atoms and the other core electrons are held. That cost less the 1s level's depth is set against its mean over eight O, or two atoms of that metal, drawn at random from the perfect cell, and the difference is added to the initial-state shift. A defect's cell is aligned with the perfect one on the levels of the half of the atoms that lie furthest from the defect. The atoms described are any hydroxyl's O, the nearest metal to any H on metal and, where electrons are trapped, the nearby metal or pair of metals whose spheres gain most s electrons in r²SCAN. Beside an H, those must also match the metals that hold the electrons in our DFT code. If that leaves no O or no metal, the most changed one is added, which is that within 4 Å whose 1s level the defect moves most, up or down. In, Ga and Zn count as bonded to O within 2.65, 2.35 and 2.5 Å, and to H within 2.45, 2.2 and 2.25, and H to O within 1.3.", "film's_making": "The film is modelled by 8 cubic, periodic and stoichiometric cells of 168 atoms, with no surface and no hydrogen of their own. A learned potential cooled each from a melt, at 10 K/ps from 1,900 to 700 K, at no pressure. r²SCAN relaxed the cells to zero pressure, though a cube keeps a shear stress of about 1 GPa, and aged them: it put a vacancy (neutral, and +2) or a proton at each O, or a hydride beside each metal atom, relaxed, undid that and relaxed again, and kept any form that was over 0.04 eV lower with no O–O or metal–metal bond. A wider search can still find lower ones. A sputtered or ALD film isn't made so, and its structure may differ.", "known_errors": "An initial-state shift can have the wrong sign beside a defect: in our first 450 or so defects, r²SCAN's hole added 0.4 to 1.0 eV at a hydroxyl, and took 0.3 to 1.0 eV from a metal with trapped electrons, 0.2 ± 0.1 from a hydride's metal and 0.1 ± 0.2 from an O beside a vacancy. Beside a charged defect that was alone, with no free carriers, the shifts would be roughly 0.2 eV higher for each positive charge and lower for each negative one, which can be 100% of them, and that isn't added. The few drawn atoms leave the zero of the shifts with a hole unsure by about 0.04 eV, or 8% of a shift of 0.5 eV. In five defects' cells, a cutoff of 600 eV or four k-points moved r²SCAN's shifts by at most 0.01 eV, or 2% of their mean size. Between gases, such shifts were within about 5% of those of PySCF with all electrons, though each metal had only two or three gases. No larger cell was tried, and no second code has repeated a film.", "lab_check": "Against hydroxyls' measured O 1s shifts in eight crystalline hydroxides and oxyhydroxides, r²SCAN's were 14% (0.16 eV) off on average, mostly too small, which passes our bar of 25%. LAK's and HSE06's were 12% off. In amorphous InGaZnO₄, ZnGa₂O₄ and ZnAl₂O₄, seven separations of O 1s from a metal's line, less the same in that metal's own oxide, were 92% (0.23 eV) off in r²SCAN, which misses that bar, though the sources themselves scatter by 0.1 to 0.3 eV. The shifts of metal–metal bonds in GaSe and InSe had the right sign and were 33% too small, but are too few for a test. No shift at a vacancy or a hydride was checked.", "series": "XPS shifts: single H atoms in oxygen vacancies in amorphous In–Ga–Zn oxide (In:Ga:Zn = 3:1:1)", "cell": {"name": "cell 5, site 126", "atoms_with_no_defect": "In42 Ga14 Zn14 O98", "side_Å": 13.07, "film's_density_g/cm³": 6.27}, "charge": "−1", "hydrogen_is": "H on metal", "metals_about_the_vacant_site_in_the_perfect_film": "In3", "atoms_within_4_Å_of_the_defect_or_described_below,_by_their_numbers_in_this_cell,_xyz_in_Å": "the vacant site: 1.59 -0.93 3.04; H 167: 0.00 0.00 0.00; Ga 44: 2.89 -0.89 4.08; In 30: 0.17 -1.18 4.01; In 0: -0.41 1.55 -0.91; O 133: 1.77 -1.04 1.13; In 36: -0.72 -1.76 -0.54; In 37: 1.42 0.90 1.69; O 150: -2.32 -0.87 0.45; O 113: 3.96 -0.01 2.87; O 129: -1.44 0.11 -2.14; O 134: -0.76 1.05 2.25; O 118: 1.77 1.02 -1.68; O 112: 3.51 -2.67 3.95; O 144: 1.05 2.62 0.31; O 128: 0.91 -2.19 -1.79; Ga 51: -2.21 -0.05 2.08; Zn 63: 2.36 -0.87 -1.73; O 140: 0.29 -3.37 4.35; In 38: 2.03 -3.95 3.35; O 94: 1.46 2.17 3.33; In 26: 3.91 -0.93 0.91; O 89: 3.19 -0.13 5.73; O 138: -2.14 2.62 -0.05; O 110: -0.11 -0.53 5.97; O 76: -1.86 -1.25 3.40; O 131: -0.04 -3.57 0.27; O 116: 3.43 1.35 0.84; Ga 55: 2.83 2.24 -0.66; O 161: 2.52 -4.07 1.37; Ga 50: 1.81 -3.26 -0.24; In 22: -3.46 -0.54 -1.32; O 73: -2.52 -2.54 -1.51; O 159: -0.35 3.31 -2.07", "about_this_form": ["A wider search in r²SCAN has since found a lower form at this site and charge.", "In r²SCAN this form's highest filled level lies over the conduction edge or within 0.3 eV of it, so in a larger cell the band may take its electrons.", "Its H is bonded as at charge +1, and metals nearby trap the two further electrons. Except in Ga-rich films with no In, such forms nearly always lie over their site's form at +1 in HSE06, even with the Fermi level at the conduction edge."], "atoms": [{"line": "O 1s of atom 110", "is": "the most changed O within 4 Å", "neighbours_(and_how_many_O_each_metal_has)": "Zn at 1.90 Å (4 O), In at 2.09 Å (3 O), In at 2.19 Å (6 O)", "from_the_defect_Å": 3.41, "in_the_perfect_film": "Zn at 1.92 Å (4 O), In at 2.03 Å (5 O), In at 2.22 Å (6 O)", "moved_from_there_Å": 0.06, "initial-state_shift_in_r²SCAN_eV": -0.54, "of_which_the_change_from_the_perfect_film_eV": -0.34, "shift_with_the_hole_eV": {"r²SCAN": -0.75, "LAK": -0.76, "HSE06": -0.82}}, {"line": "In 3d of atom 0", "is": "the nearest metal to an H on metal", "neighbours": "O at 2.11, 2.15, 2.18, 2.21 and 2.36 Å; H at 1.84 Å; nearest metal Ga at 3.14 Å", "from_the_defect_Å": 1.84, "in_the_perfect_film": "O at 2.15, 2.15, 2.16, 2.18, 2.24 and 2.27 Å; nearest metal Ga at 3.17 Å", "moved_from_there_Å": 0.09, "initial-state_shift_in_r²SCAN_eV": 0.08, "of_which_the_change_from_the_perfect_film_eV": 0.29, "shift_with_the_hole_eV": {"r²SCAN": -0.07, "LAK": -0.07, "HSE06": -0.08}}, {"line": "In 3d of atom 30", "is": "a metal with a share of the trapped electrons", "neighbours": "O at 2.09, 2.12 and 2.22 Å; nearest metal Ga at 2.74 Å", "from_the_defect_Å": 1.74, "in_the_perfect_film": "O at 2.03, 2.04, 2.06, 2.19 and 2.48 Å; nearest metal Ga at 3.03 Å", "moved_from_there_Å": 0.41, "s_electrons_gained_in_r²SCAN": 0.15, "initial-state_shift_in_r²SCAN_eV": 0.18, "of_which_the_change_from_the_perfect_film_eV": 0.15, "shift_with_the_hole_eV": {"r²SCAN": -0.35, "LAK": -0.37, "HSE06": -0.38}}, {"line": "Ga 2p of atom 44", "is": "a metal with a share of the trapped electrons", "neighbours": "O at 1.84, 1.84 and 1.89 Å; nearest metal In at 2.74 Å", "from_the_defect_Å": 1.67, "in_the_perfect_film": "O at 1.81, 1.84, 1.86 and 1.89 Å; nearest metal In at 3.24 Å", "moved_from_there_Å": 0.28, "s_electrons_gained_in_r²SCAN": 0.06, "initial-state_shift_in_r²SCAN_eV": -0.14, "of_which_the_change_from_the_perfect_film_eV": 0.15, "shift_with_the_hole_eV": {"r²SCAN": -0.69, "LAK": -0.77, "HSE06": -0.71}}], "other_atoms_within_4_Å": {"columns": "the atom (and its neighbours), its distance from the defect in Å, its initial-state shift in r²SCAN, and the change in that from the perfect film, in eV", "rows": ["O 133 (In2, was In3) 1.92 -0.97 -0.32", "In 36 (5 O and 1 H, was 6 O) 1.97 0.14 0.43", "In 37 (5 O and 1 H, was 6 O) 2.28 0.09 0.19", "O 150 (In2Ga) 2.51 -0.12 0.06", "O 113 (InGa2) 2.55 -0.53 -0.22", "O 129 (In3Ga) 2.58 0.22 -0.05", "O 134 (In2Ga, was In3Ga) 2.59 0.13 -0.23", "O 118 (InGaZn2) 2.64 0.34 0.20", "O 112 (In2Ga) 2.75 -0.05 -0.02", "O 144 (In3Ga) 2.84 -0.14 0.22", "O 128 (InGaZn2) 2.98 0.26 0.20", "Ga 51 (4 O) 3.03 -0.12 -0.03", "Zn 63 (4 O) 3.06 -0.25 0.23", "O 140 (In2Ga) 3.06 0.31 -0.14", "In 38 (4 O) 3.07 0.14 -0.07", "O 94 (In2Ga) 3.11 -0.18 0.11", "In 26 (6 O, was 5 O) 3.15 -0.21 -0.28", "O 89 (In2Ga) 3.23 -0.21 -0.09", "O 138 (In2Ga2) 3.38 0.30 0.04", "O 76 (InGaZn) 3.49 -0.07 -0.06", "O 131 (In2Ga) 3.58 -0.38 -0.11", "O 116 (In2Ga2) 3.66 0.08 -0.26", "Ga 55 (5 O) 3.67 0.11 0.02", "O 161 (In2Ga) 3.68 -0.19 -0.06", "Ga 50 (5 O) 3.74 -0.18 -0.01", "In 22 (6 O) 3.74 0.28 0.03", "O 73 (In3Zn) 3.88 0.20 -0.05", "O 159 (In3Ga) 3.92 -0.14 0.14"]}, "initial-state_shifts_in_r²SCAN_of_the_cell's_97_O": {"mean_change_from_the_perfect_film_of_the_20_within_4_Å_eV": -0.05, "greatest_eV": {"here": 0.71, "at_the_same_sites_in_the_perfect_film": 0.72}, "number_over_+0.8_eV": {"here": 0, "at_the_same_sites_in_the_perfect_film": 0}}, "rough_addition_to_the_shifts_beside_the_defect_if_it_were_alone,_with_no_background_or_free_carriers,_as_a_point_charge_in_the_film's_calculated_static_permittivity_eV": -0.19, "mean_seconds_for_one_hole_on_16_vCPUs,_with_the_last_two_starting_from_r²SCAN's_orbitals": {"the start in PBEsol": 281, "r²SCAN": 454, "LAK": 587, "HSE06": 2456}, "run_times": ["r²SCAN ground state, with core levels and field gradients, in VASP, 2 runs (168 atoms): 641 to 1,169 s each on 16 vCPUs (AMD EPYC).", "single points with a core hole in r²SCAN, then LAK, then HSE06, in VASP, 4 runs (168 atoms): 2,772 to 4,927 s each on 16 vCPUs (AMD EPYC, Intel Xeon).", "LAK ground state, with core levels and field gradients, in VASP (168 atoms): 944 s on 16 vCPUs (AMD EPYC).", "HSE06 ground state, with core levels and field gradients, in VASP (168 atoms): 2,765 s on 16 vCPUs (Intel Xeon)."]}